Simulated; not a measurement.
{"formula": "NbSe2", "space_group": "P-6m2", "property": "phonon spectrum", "method": {"name": "harmonic phonons by finite displacements in r²SCAN+rVV10", "program": "The DFT code for the forces and phonopy 4.13 for the interpolation, with our own scripts for the force constants and sums", "known_error": "In our tests on crystals that r²SCAN makes magnetic metals, the highest optical frequency at Γ, without any longitudinal shift, was typically 4% from the measured one and at worst 19% (12 crystals), but it gave a stable ferromagnet (hcp Co) a large imaginary mode in two programs."}, "notes": ["The force constants are from frozen waves at 4 distinct wavevectors, on a superlattice that is at least 6 Å across. One 10.5 Å across wasn't run, since it might have passed our limits on one calculation's memory, time or number of runs. The softest waves were calculated again with more k-points.", "The electrons are smeared by 0.15 eV, which weakens any anomaly that comes from the Fermi surface.", "The sums over the modes are given whether or not the crystal survives to each temperature, and leave out anharmonicity, thermal expansion, the electrons' part and the spins' part.", "The k-points can move a metal's low modes far: in our tests a denser mesh raised one by half in one metal, and made a large imaginary one real in another.", "The spectrum is that of this magnetic state, and weak moments that the real metal lacks could hide an instability.", "An instability that the Fermi surface causes between the calculated wavevectors could be missed, as could a weak one to a uniform strain.", "The Debye temperature is that of a Debye spectrum with the same mean frequency, and can lie far from the usual one, which rests on the sound waves.", "The dispersion's lines are in the reciprocal axes of the conventional cell, and run from Γ up to the wave that doubles the primitive cell. A point with * is interpolated, which is least sure for the lowest branches, and can make a real mode imaginary. On a superlattice under 10 Å across, a low mode with * can be off by half or more, as one was in our test of HfVGe.", "The remaining notes are on the crystal's structure and ground state.", "r²SCAN+rVV10 can give a metal moments that are too large, or that the real one lacks, and can choose the wrong order."], "caution": "Some of these results are doubtful; see the notes after them.", "values": {"has_imaginary_modes": false, "highest_frequency_cm-1": 301, "optical_frequencies_at_gamma_cm-1": [17, 17, 17, 17, 24, 24, 31, 31, 45, 130, 130, 131, 131, 132, 132, 133, 133, 224, 228, 228, 232, 235, 235, 236, 236, 236, 236, 238, 238, 293, 297, 297, 301], "frequencies_at_zone_boundary_cm-1": {"A": [9, 9, 9, 9, 16, 17, 22, 22, 23, 23, 41, 41, 130, 130, 131, 131, 132, 132, 133, 133, 225, 225, 230, 231, 235, 235, 236, 236, 236, 236, 238, 238, 293, 295, 300, 301], "M": [102, 103, 104, 105, 106, 108, 108, 111, 156, 158, 158, 158, 158, 158, 159, 160, 182, 183, 183, 184, 196, 196, 197, 197, 231, 232, 232, 232, 234, 235, 236, 236, 276, 277, 277, 279], "L": [102, 102, 105, 105, 106, 106, 110, 111, 156, 157, 158, 158, 158, 159, 159, 160, 182, 182, 184, 184, 196, 196, 197, 197, 231, 231, 232, 232, 234, 235, 236, 236, 276, 277, 278, 279]}, "dispersion_cm-1": {"(ζ, 0, 0)": {"ζ = 0": [0, 0, 0, 17, 17, 17, 17, 24, 24, 31, 31, 45, 130, 130, 131, 131, 132, 132, 133, 133, 224, 227, 228, 232, 235, 235, 236, 236, 236, 236, 238, 238, 293, 297, 297, 301], "ζ = 1/4*": [62, 66, 66, 69, 71, 73, 73, 75, 117, 119, 119, 121, 144, 145, 145, 147, 161, 163, 163, 165, 200, 201, 201, 202, 234, 234, 234, 236, 263, 264, 264, 266, 267, 269, 270, 273], "ζ = 1/2": [102, 103, 104, 105, 106, 108, 108, 111, 156, 158, 158, 158, 158, 158, 159, 160, 182, 183, 183, 184, 196, 196, 197, 197, 231, 232, 232, 232, 234, 235, 236, 236, 276, 277, 277, 279]}, "(ζ, ζ, 0)": {"ζ = 0": [0, 0, 0, 17, 17, 17, 17, 24, 24, 31, 31, 45, 130, 130, 131, 131, 132, 132, 133, 133, 224, 227, 228, 232, 235, 235, 236, 236, 236, 236, 238, 238, 293, 297, 297, 301], "ζ = 1/3*": [112, 112, 114, 115, 144, 144, 144, 146, 152, 152, 152, 153, 172, 173, 174, 174, 176, 177, 178, 178, 179, 179, 180, 180, 223, 225, 226, 226, 245, 245, 245, 246, 272, 272, 272, 273], "ζ = 1/2": [102, 103, 104, 105, 106, 108, 108, 111, 156, 158, 158, 158, 158, 158, 159, 160, 182, 183, 183, 184, 196, 196, 197, 197, 231, 232, 232, 232, 234, 235, 236, 236, 276, 277, 277, 279]}, "(0, 0, ζ)": {"ζ = 0": [0, 0, 0, 17, 17, 17, 17, 24, 24, 31, 31, 45, 130, 130, 131, 131, 132, 132, 133, 133, 224, 227, 228, 232, 235, 235, 236, 236, 236, 236, 238, 238, 293, 297, 297, 301], "ζ = 1/4*": [5, 5, 8, 13, 13, 20, 20, 24, 24, 24, 37, 44, 130, 130, 131, 131, 132, 132, 133, 133, 224, 226, 229, 232, 235, 235, 236, 236, 236, 236, 238, 238, 293, 295, 299, 301], "ζ = 1/2": [9, 9, 9, 9, 16, 17, 22, 22, 23, 23, 41, 41, 130, 130, 131, 131, 132, 132, 133, 133, 225, 225, 230, 231, 235, 235, 236, 236, 236, 236, 238, 238, 293, 295, 300, 301]}}, "density_of_states": {"bin_width_cm-1": 20, "percent_of_modes": [0, 1, 3, 4, 6, 9, 6, 15, 10, 11, 2, 14, 7, 11, 1, 0]}, "mean_frequency_cm-1": 177, "mean_frequency_by_element_cm-1": {"Nb": 197, "Se": 167}, "debye_temperature_of_the_mean_frequency_K": 339, "widest_gap_cm-1": 0, "zero_point_energy_meV_per_atom": 32.9, "vibrational_free_energy_meV_per_atom": {"50 K": 32, "100 K": 29, "200 K": 12, "298 K": -17, "600 K": -146, "1000 K": -376}, "vibrational_entropy_J_per_K_mol_atoms": {"50 K": 2.8, "100 K": 10.0, "200 K": 23.0, "298 K": 32.0, "600 K": 48.8, "1000 K": 61.4}, "isochoric_heat_capacity_J_per_K_mol_atoms": {"50 K": 6.1, "100 K": 15.0, "200 K": 21.6, "298 K": 23.3, "600 K": 24.5, "1000 K": 24.8}, "isochoric_specific_heat_at_298_K_J_per_g_K": 0.279, "mean_on_site_force_constant_N_per_m": {"Nb": 242, "Se": 145}, "rms_displacement_along_one_axis_at_298_K_Å": {"Nb": 0.077, "Se": 0.084}, "rms_displacement_along_one_axis_at_0_K_Å": {"Nb": 0.035, "Se": 0.039}, "rms_displacement_by_axis_at_298_K_Å": {"Nb": {"c": 0.088, "perpendicular to c": 0.071}, "Se": {"c": 0.083, "perpendicular to c": 0.084}}}, "measured": ["Measured on NbSe2 (layered hexagonal, P63/mmc): Debye temperature 224 K (single crystal, calorimetric, specific heat).", "Measured on NbSe2 (P63/mmc): Debye temperature 210 K.", "Measured on NbSe2 (P63/mmc): heat capacity 73.52 J/(mol K) (298.15 K).", "Measured on NbSe2 (P63/mmc): heat capacity 73.52 J/(mol K), or 24.507 J/(K·mol of atoms) (298.15 K).", "Measured on NbSe2 (P63/mmc): standard entropy 103.5 J/(mol K) (298.15 K)."], "structure": {"cell": {"a": 3.474, "c": 25.723}, "sites": [["Nb", "1a", 0, 0, 0], ["Nb", "1d", "1/3", "2/3", 0.5], ["Nb", "2g", 0, 0, 0.2488], ["Se", "2g", 0, 0, 0.4351], ["Se", "2h", "1/3", "2/3", 0.0648], ["Se", "2i", "2/3", "1/3", 0.1842], ["Se", "2i", "2/3", "1/3", 0.3138]], "relaxed_in": "r²SCAN+rVV10", "starting_structure": "a measured one from the Crystallography Open Database"}, "ground_state": {"method": "r²SCAN+rVV10", "program": "dft", "energy_above_hull_meV_per_atom": 0, "magnetic_order": "ferromagnetic", "kind_of_order_is_decided_in_this_method": false}, "notes_on_the_results": {"notes": ["The zone's boundary is listed only where a wave doubles the cell. The softest mode there has 63% of its kinetic energy on Se and 37% on Nb, and moves the atoms mostly perpendicular to c.", "The spectrum has no gap wider than 6 cm⁻¹.", "The displacements are rough, since they rest on long waves that slide layers, chains or molecules past one another.", "The forces are those of its calculated ferromagnetic order at 0 K.", "The remaining notes are on the crystal's structure and ground state.", "The magnetic order is undecided, since the lowest states are too close to rank with confidence."]}, "run_times": {"this_property": ["r²SCAN+rVV10 single point, 46 runs (spin-polarised): from 37 s (12 atoms, 384 k-points) to 5.5 min (24 atoms, 192 k-points) on 16 vCPUs (AMD EPYC), summing to 2.3 h.", "r²SCAN+rVV10 single point, 6 runs (24 atoms, 512 k-points, spin-polarised): 3.2 to 5.8 min each on 32 vCPUs (AMD EPYC), summing to 28 min.", "phonopy, phonon spectrum and thermal properties from given force constants (12 atoms): 2 s on 4 vCPUs (Intel Xeon).", "phonopy, phonon density of states from given force constants (12 atoms): 1 s on 4 vCPUs (AMD EPYC).", "phonopy, phonon dispersion from given force constants (12 atoms): 1 s on 4 vCPUs (AMD EPYC).", "Together these used 52 vCPU-hours."]}}